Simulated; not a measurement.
{"formula": "Tl2PbPu3O12", "space_group": "P-1", "property": "Bader charges", "method": {"name": "r²SCAN+U (U = 1 eV on Pu), with Bader's analysis of the density", "program": "our DFT code", "known_error": "In our tests on over 100 crystals, our DFT code's and VASP's mean charges of an element differed by 0.01 e in the median, and by about 0.3 e at most, in perchlorates, where our DFT code's match a calculation with all the electrons."}, "notes": ["Sites are numbered by element in the order of the structure's list, and are given only where an element's atoms differ by 0.05 e or more.", "A Bader charge is not an oxidation state: in a salt it's usually smaller, and in an alloy it also counts how the atoms share the space.", "Our own script averages the atoms' charges, and gives any maximum of the density on a bond between two like atoms of a non-metal or metalloid to those atoms.", "The values leave out spin–orbit coupling.", "The remaining notes are on the crystal's structure and ground state.", "With spin–orbit coupling a gap in r²SCAN+U is usually too narrow, so it needn't be nearer the real one than the gap without.", "r²SCAN+U can choose the wrong magnetic order, or give one to a crystal that really has none.", "With a U, an order of the f orbitals can distort a crystal far more than it really does."], "caution": "The crystal's structure or ground state is in some doubt; see the notes after the results.", "values": {"mean_charges_e": {"Tl": 0.86, "Pb": 1.5, "Pu": 2.76, "O": -0.96}, "charges_of_unlike_sites_e": {"Pu1": 2.73, "Pu2": 2.78, "Pu3": 2.78, "O1": -1.05, "O2": -0.87, "O3": -0.86, "O4": -1.06, "O5": -1.05, "O6": -0.87}, "mean_basin_volumes_Å3": {"Tl": 30.5, "Pb": 20.6, "Pu": 13.6, "O": 15.1}}, "structure": {"cell": {"a": 7.097, "b": 7.105, "c": 7.251, "alpha": 67.91, "beta": 68.11, "gamma": 69.01}, "sites": [["Tl", "2i", 0.4075, 0.4007, 0.3735], ["Pb", "1a", 0, 0, 0], ["Pu", "1b", 0, 0, 0.5], ["Pu", "1c", 0, 0.5, 0], ["Pu", "1d", 0.5, 0, 0], ["O", "2i", 0.1126, 0.7345, 0.761], ["O", "2i", 0.1354, 0.5342, 0.1495], ["O", "2i", 0.1499, 0.1329, 0.5362], ["O", "2i", 0.2605, 0.889, 0.2501], ["O", "2i", 0.2621, 0.2558, 0.8922], ["O", "2i", 0.4592, 0.858, 0.8609]], "relaxed_in": "r²SCAN+U (U = 1 eV on Pu)", "starting_structure": "a calculated one from the Alexandria database"}, "ground_state": {"method": "r²SCAN+U", "program": "our DFT code", "energy_above_hull_meV_per_atom": 215, "magnetic_order": "ferrimagnetic", "kind_of_order_is_decided_in_this_method": false}, "notes_on_the_results": {"notes": ["The remaining notes are on the crystal's structure and ground state.", "The crystal's relaxation began in space group R-3m with 18 atoms in the primitive cell, and didn't keep that symmetry.", "The ground state's moments on plutonium are the spins alone, without the orbital moments that spin–orbit coupling brings. The real moments on plutonium, and their order, may be quite different, or they may vanish.", "The magnetic order is undecided, since the lowest states are too close to rank with confidence.", "The gap depends on the order: in r²SCAN+U and on the same k-points, another state, with opposed spins and no net moment, has a gap that is 0.06 eV wider."]}, "run_times": {"this_property": ["Our DFT code, r²SCAN+U single point with Bader charges (18 atoms, 144 k-points, spin-polarised): 85 s on 16 vCPUs (Intel Xeon)."]}}